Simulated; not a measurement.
{"film": "amorphous SiO₂", "guest": "Al", "charge": "0", "method": "Plane-wave PAW DFT in our DFT code, at Γ, in fixed periodic cells with one added atom of the guest. Many starts were proposed by a learned potential, and r²SCAN found every structure here, with a cutoff of 330 eV, coarse grids and a held total spin. Energies are single points at those structures, with a free spin and the program's search for lower electronic states, in r²SCAN, r²SCAN+rVV10 and PBEsol at 570 eV, and in HSE06 and DD-PBE0 at 510 eV. (The cutoffs are smooth, and the program's warnings quote their upper ends, 10% higher.) Another method may prefer another site, spin or path than r²SCAN's. DD-PBE0 is PBE0 with 1/ε∞ of exact exchange, here 0.47. A full shell with a wide gap was tested for a magnetic state only in r²SCAN. There is no spin–orbit coupling, and no thermal or zero-point term. A cell's highest filled and lowest empty Kohn–Sham levels are given where they lie at the guest, shifted for its images, which can put them outside the gap.", "cells": "The film is modelled by 6 periodic cells, with no surface, which were chosen from 12 for a low energy, a wide gap and few dangling bonds. First the learned potential PET-MAD-S 1.6 quenched them from the melt at a median rate of about 80 K/ps, with springs to keep hot anions from pairing. r²SCAN, in an earlier build of our DFT code, then aged each by keeping whichever of over 100 local disturbances lowered it, and r²SCAN+rVV10 relaxed it to zero stress. This record uses 4 of them.", "check_against_measurements": "This film and charge haven't been checked. In the method's main check, which it missed, singly charged ions' barriers in SiO₂ and As₂Se₃ were about a quarter too low. Six looser comparisons were from 56% too low to 31% too high, and four disputed or doubtful measurements were missed by factors of 2 to 9.", "known_errors": "Cells' barriers scatter by a median 21% of their mean. A missed chain leaves a barrier too high, and a missed site too low. Searched twice as hard from another seed, 11 barriers under 2.8 eV moved by a mean of 7% (37% at worst). Higher ones are usually too high: 11 moved by a mean of 12% (39% at worst), mostly downwards. The RPA, at r²SCAN's structures, differed from 113 full shells' barriers by a mean of 4%, and VASP's r²SCAN from 14 barriers by 1%. In cells four times as large, 9 barriers at charge +1 moved by a mean of 1.4%, and 3 other saddles weren't found again. Real films have rarer and deeper traps, and other defects, than a few small cells do.", "film_alone": {"atoms_in_a_cell": {"O": 72, "Si": 36}, "density_g_per_cm3": 2.24, "r²SCAN_permittivity_at_Γ_as_a_median_of_three_cells": {"static": 3.82, "optical": 2.14}, "gap_at_Γ_eV": {"r²SCAN": 6.39, "r²SCAN+rVV10": 6.27, "PBEsol": 5.66, "HSE06": 7.5, "DD-PBE0": 10.58}}, "definitions": "A cell's barrier is the highest top on the lowest chain of hops found that takes the guest from its lowest site to a site at least 10 Å away, and counts from the lowest site. The search, in r²SCAN, pulled the guest from the low sites in many directions, ran elastic bands between some of them, converged the saddles that mattered, and relaxed to both sides of each. The other methods were run only at the first site and r²SCAN's one or two highest tops, so they can miss their own highest. It's that atom's own barrier, with no field and no other defect. The charge is the whole cell's, and the barrier has no correction for its images. The film's strain energy is that of its atoms as they stand, with the guest taken away, over the untouched film. Its lasting change compares the last site with the first, each emptied and relaxed. Two of the film's atoms count as bonded up to 0.33 Å over their covalent radii's sum, unless both are Si, Ge, B or P and they share two or more N, O or C neighbours. A bond is listed as broken or made only if their distance also changes by over 0.5 Å, and a metal's contacts with metals, Si or Ge aren't listed.", "this_charge's_mean_energy_over_the_stablest_at_mid-gap_eV": {"r²SCAN": 0.91, "HSE06": 1.27}, "mean_barrier_eV": {"r²SCAN": 2.57, "r²SCAN+rVV10": 2.51, "PBEsol": 2.19, "HSE06": 2.56, "DD-PBE0": 2.79}, "methods_spread_percent_of_r²SCAN's": 23, "methods_agree_on_the_cells'_order": true, "rates": {"about": "log₁₀ of the rate a second of such a move, from each method's mean barrier, with an assumed prefactor of 10¹³ a second, no field, and the film and the charge unchanged. An error of 0.2 eV is 1.5 powers of ten at 400 °C.", "100 °C": {"r²SCAN": -21.7, "r²SCAN+rVV10": -20.9, "PBEsol": -16.6, "HSE06": -21.6, "DD-PBE0": -24.7, "r²SCAN's_slowest_and_fastest_cells": [-35.1, -13.6]}, "400 °C": {"r²SCAN": -6.2, "r²SCAN+rVV10": -5.8, "PBEsol": -3.4, "HSE06": -6.2, "DD-PBE0": -7.9, "r²SCAN's_slowest_and_fastest_cells": [-13.7, -1.8]}}, "by_cell": {"cell 1": {"search": "10 paths that a learned potential proposed, 1113 pulls (142 of them drawing together atoms of the film that had lost a bond) and 43 bands met 405 sites and 100 converged saddles, in 45,545 force calls, of which the last 7,517 gained little or nothing.", "barrier_eV": {"r²SCAN": 2.09, "r²SCAN+rVV10": 2.06, "PBEsol": 1.79, "HSE06": 2.09, "DD-PBE0": 2.33, "r²SCAN in VASP 6.6.1": 2.16}, "r²SCAN": {"lowest_site": {"film's_bonds_changed": {"broken": {"Si–O": 2}}, "neighbours_Å": "O 1.70, O 1.71, O 1.82, O 1.83", "guest's_Bader_charge_e": 2.6, "cell's_moment_μB": 1.0, "guest's_Hirshfeld_moment_μB": 0.02, "highest_filled_level": {"over_the_film's_valence_edge_eV": 4.37, "share_on_the_guest": 0.0}, "film's_strain_energy_eV": 11.7, "atoms_within_3.6_Å_of_the_guest_xyz": "O -1.39 0.15 -0.98; O 1.40 0.54 -0.83; O 0.02 0.62 1.72; O -0.13 -1.61 0.86; Si -0.40 -0.98 2.63; Si -1.63 0.30 -2.55; Si 0.90 1.77 2.51; Si -0.19 -3.18 0.37; Si 2.43 0.59 -2.05; O -1.06 -3.16 -0.99; O -0.69 -0.70 -3.43"}, "highest_top": {"distance_from_the_lowest_site_Å": 5.4, "film's_bonds_changed_since_then": {"made": {"Si–O": 2}}, "neighbours_Å": "O 2.27", "guest's_Bader_charge_e": 0.31, "cell's_moment_μB": 1.0, "guest's_Hirshfeld_moment_μB": 0.57, "highest_filled_level": {"over_the_film's_valence_edge_eV": 5.29, "share_on_the_guest": 0.58}, "film's_strain_energy_eV": 0.43, "atoms_within_3.6_Å_of_the_guest_xyz": "O -0.77 1.34 1.67; O -1.14 1.98 -1.77; Si -1.24 0.32 2.90; O 2.74 -1.37 0.80; O 2.69 -0.40 -1.70; Si 0.16 2.75 1.71; O 0.13 -0.43 3.33; O 1.37 1.73 -2.62; O -2.47 -0.58 2.37; Si 3.48 -0.43 -0.28; O -2.75 -0.03 -2.32"}, "hops": [{"top_eV": 1.81, "top_is": "the highest point of a pull or a band, as no saddle converged", "neighbours_at_the_top_Å": "O 1.67, O 1.78, O 1.79, O 1.81", "next_site_eV": 0.26, "neighbours_there_Å": "O 1.72, O 1.74, O 1.74, Si 2.59", "guest_moves_Å": 0.9, "film's_largest_move_Å": 3.4, "lesser_sites_passed": 5}, {"top_eV": 1.31, "neighbours_at_the_top_Å": "O 1.69, O 1.69, O 2.20, Si 2.33", "next_site_eV": 0.52, "neighbours_there_Å": "O 1.69, O 1.70, Si 2.42", "guest_moves_Å": 1.0, "film's_largest_move_Å": 2.6, "lesser_sites_passed": 3}, {"top_eV": 2.09, "neighbours_at_the_top_Å": "O 2.27", "next_site_eV": 0.62, "neighbours_there_Å": "O 1.74, O 2.33, Si 2.44", "guest_moves_Å": 6.7, "film's_largest_move_Å": 2.1, "lesser_sites_passed": 3}, {"top_eV": 1.86, "neighbours_at_the_top_Å": "O 1.73, O 1.89, Si 2.41", "next_site_eV": 1.35, "neighbours_there_Å": "O 1.71, O 1.74, Si 2.41", "guest_moves_Å": 2.4, "film's_largest_move_Å": 1.6}, {"top_eV": 2.02, "neighbours_at_the_top_Å": "O 1.72, O 1.85, Si 2.37", "next_site_eV": 0.48, "neighbours_there_Å": "O 1.71, O 2.40, Si 2.44", "guest_moves_Å": 3.7, "film's_largest_move_Å": 1.8, "lesser_sites_passed": 1}, {"top_eV": 2.08, "neighbours_at_the_top_Å": "O 1.73, O 1.87", "next_site_eV": 1.22, "neighbours_there_Å": "O 1.73, O 1.74, O 2.03, Si 2.37", "guest_moves_Å": 2.7, "film's_largest_move_Å": 1.7}], "film's_bonds_changed_at_the_end": {"broken": {"Si–O": 2}, "made": {"Si–O": 2}}, "lasting_change_in_the_film_eV": 0.0}}, "cell 2": {"search": "13 paths that a learned potential proposed, 1417 pulls (158 of them drawing together atoms of the film that had lost a bond) and 35 bands met 278 sites and 81 converged saddles, in 38,429 force calls, of which the last 14,399 gained little or nothing.", "barrier_eV": {"r²SCAN": 3.56, "r²SCAN+rVV10": 3.46, "PBEsol": 3.03, "HSE06": 3.61, "DD-PBE0": 3.85}, "r²SCAN": {"lowest_site": {"film's_bonds_changed": {"broken": {"Si–O": 2}}, "neighbours_Å": "O 1.71, O 1.74, O 2.00, Si 2.47", "guest's_Bader_charge_e": 2.42, "cell's_moment_μB": 1.0, "guest's_Hirshfeld_moment_μB": 0.13, "highest_filled_level": {"over_the_film's_valence_edge_eV": 3.84, "share_on_the_guest": 0.15}, "lowest_empty_level": {"over_the_film's_valence_edge_eV": 5.87, "share_on_the_guest": 0.15}, "film's_strain_energy_eV": 9.21, "atoms_within_3.6_Å_of_the_guest_xyz": "O 0.74 -1.17 1.00; O -0.55 1.43 0.82; O -1.80 -0.72 -0.51; Si 1.33 -0.11 -2.08; Si -1.86 2.30 0.54; Si -2.65 0.38 -1.55; Si 1.88 -1.30 2.10; O -2.44 1.84 -0.93; Si -2.57 -2.10 0.07; O 2.64 0.16 2.25; O 2.57 0.98 -2.13; O 0.51 0.09 -3.51; O -1.71 -2.92 1.16"}, "highest_top": {"distance_from_the_lowest_site_Å": 2.5, "film's_bonds_changed_since_then": {"made": {"Si–O": 2}}, "neighbours_Å": "O 1.83, O 2.29", "guest's_Bader_charge_e": 1.04, "cell's_moment_μB": 1.0, "guest's_Hirshfeld_moment_μB": 0.03, "film's_strain_energy_eV": 3.47, "atoms_within_3.6_Å_of_the_guest_xyz": "O 0.71 1.15 1.24; O -0.12 2.03 -1.05; Si 0.68 2.96 0.20; O -2.72 1.44 0.56; O -2.36 -0.86 1.96; O 0.93 -0.80 -2.97; Si 1.49 1.00 2.68; O 2.87 -0.92 -1.17; Si -3.23 -0.06 0.84; Si -1.13 2.08 -2.37; O -1.17 0.65 -3.11; O -3.29 -0.90 -0.53; O 1.16 -2.91 -1.52; Si 2.00 -1.75 -2.27"}, "hops": [{"top_eV": 2.53, "neighbours_at_the_top_Å": "O 1.69, O 2.04, O 2.09, Si 2.29", "next_site_eV": 1.57, "neighbours_there_Å": "O 1.71, Si 2.45", "guest_moves_Å": 1.9, "film's_largest_move_Å": 1.2, "lesser_sites_passed": 1}, {"top_eV": 3.56, "neighbours_at_the_top_Å": "O 1.83, O 2.29", "next_site_eV": 0.67, "neighbours_there_Å": "O 1.67, O 1.69, Si 2.44", "guest_moves_Å": 3.0, "film's_largest_move_Å": 1.7, "lesser_sites_passed": 3}, {"top_eV": 2.88, "neighbours_at_the_top_Å": "O 1.72, O 1.83, O 2.06", "next_site_eV": 0.97, "neighbours_there_Å": "O 1.71, O 1.74, O 1.99, Si 2.41", "guest_moves_Å": 0.8, "film's_largest_move_Å": 2.3, "lesser_sites_passed": 2}, {"top_eV": 3.04, "neighbours_at_the_top_Å": "O 1.78, O 1.88, O 2.03, Si 2.39", "next_site_eV": 2.31, "neighbours_there_Å": "O 1.75, O 2.05, Si 2.37", "guest_moves_Å": 0.5, "film's_largest_move_Å": 1.7}, {"top_eV": 3.33, "neighbours_at_the_top_Å": "O 2.17, O 2.22, Si 2.47", "next_site_eV": 1.96, "neighbours_there_Å": "O 1.75, Si 2.42", "guest_moves_Å": 1.9, "film's_largest_move_Å": 1.2}, {"top_eV": 3.27, "neighbours_at_the_top_Å": "O 2.00", "next_site_eV": 2.82, "neighbours_there_Å": "O 1.91", "guest_moves_Å": 7.5, "film's_largest_move_Å": 1.3, "lesser_sites_passed": 4}], "film's_bonds_changed_at_the_end": {"made": {"Si–O": 2}}, "lasting_change_in_the_film_eV": 0.0}}, "cell 3": {"search": "16 paths that a learned potential proposed, 614 pulls (40 of them drawing together atoms of the film that had lost a bond) and 37 bands met 236 sites and 59 converged saddles, in 24,540 force calls, of which the last 3,659 gained little or nothing.", "barrier_eV": {"r²SCAN": 1.97, "r²SCAN+rVV10": 1.92, "PBEsol": 1.77, "HSE06": 1.87, "DD-PBE0": 1.94}, "r²SCAN": {"lowest_site": {"film's_bonds_changed": {"broken": {"Si–O": 2}}, "neighbours_Å": "O 1.72, O 1.73, O 1.84, O 1.85", "guest's_Bader_charge_e": 2.59, "cell's_moment_μB": 1.0, "guest's_Hirshfeld_moment_μB": 0.02, "highest_filled_level": {"over_the_film's_valence_edge_eV": 4.3, "share_on_the_guest": 0.0}, "lowest_empty_level": {"over_the_film's_valence_edge_eV": 6.34, "share_on_the_guest": 0.01}, "film's_strain_energy_eV": 11.18, "atoms_within_3.6_Å_of_the_guest_xyz": "O -1.50 -0.84 0.03; O 1.09 -0.58 -1.21; O 0.31 0.22 1.80; O 0.37 1.81 0.10; Si 1.22 1.87 1.75; Si 1.92 -1.95 -1.26; Si -2.23 -1.73 1.15; Si 0.63 2.77 -1.20; O 1.58 -2.65 0.16; Si -0.69 -0.12 3.09; O -0.78 2.64 -1.95; O -1.88 -1.08 2.61; O 1.88 2.15 -2.00"}, "highest_top": {"distance_from_the_lowest_site_Å": 7.7, "film's_bonds_changed_since_then": {"made": {"Si–O": 2}}, "neighbours_Å": "none (the nearest is O at 2.58)", "guest's_Bader_charge_e": 0.2, "cell's_moment_μB": 1.0, "guest's_Hirshfeld_moment_μB": 0.68, "highest_filled_level": {"over_the_film's_valence_edge_eV": 5.53, "share_on_the_guest": 0.66}, "lowest_empty_level": {"over_the_film's_valence_edge_eV": 6.27, "share_on_the_guest": 0.56}, "film's_strain_energy_eV": 0.13, "atoms_within_3.6_Å_of_the_guest_xyz": "O 1.80 -0.44 1.80; O -2.77 -0.74 -0.07; O -1.81 0.70 -2.21; O 2.91 -1.20 -0.40; O 0.34 1.33 2.96; Si -3.06 0.35 -1.27; Si 2.84 -1.53 1.18; Si 1.44 0.21 3.24"}, "hops": [{"top_eV": 1.39, "neighbours_at_the_top_Å": "O 1.73, O 1.88, Si 2.41", "next_site_eV": 0.45, "neighbours_there_Å": "O 1.74, O 2.12, Si 2.47", "guest_moves_Å": 2.5, "film's_largest_move_Å": 2.8, "lesser_sites_passed": 4}, {"top_eV": 1.89, "neighbours_at_the_top_Å": "Si 2.68", "next_site_eV": 0.55, "neighbours_there_Å": "O 1.80, O 1.98, Si 2.44", "guest_moves_Å": 2.2, "film's_largest_move_Å": 1.2}, {"top_eV": 1.96, "neighbours_at_the_top_Å": "O 2.28", "next_site_eV": 0.47, "neighbours_there_Å": "O 1.71, Si 2.47", "guest_moves_Å": 3.0, "film's_largest_move_Å": 1.3, "lesser_sites_passed": 1}, {"top_eV": 1.81, "neighbours_at_the_top_Å": "O 2.17", "next_site_eV": 0.5, "neighbours_there_Å": "O 1.72, Si 2.48", "guest_moves_Å": 1.0, "film's_largest_move_Å": 2.1}, {"top_eV": 1.87, "neighbours_at_the_top_Å": "Si 2.67", "next_site_eV": 0.35, "neighbours_there_Å": "O 1.71, Si 2.48", "guest_moves_Å": 2.4, "film's_largest_move_Å": 1.3}, {"top_eV": 1.97, "neighbours_at_the_top_Å": "none (the nearest is O at 2.58)", "next_site_eV": 0.4, "neighbours_there_Å": "O 1.74, O 2.07, Si 2.46", "guest_moves_Å": 4.6, "film's_largest_move_Å": 1.4, "lesser_sites_passed": 3}], "film's_bonds_changed_at_the_end": {"broken": {"Si–O": 1}, "made": {"Si–O": 2}}, "lasting_change_in_the_film_eV": 0.0}}, "cell 4": {"search": "5 paths that a learned potential proposed, 215 pulls and 12 bands met 134 sites and 26 converged saddles, in 7,954 force calls, of which the last 3,688 gained little or nothing.", "barrier_eV": {"r²SCAN": 2.65, "r²SCAN+rVV10": 2.59, "PBEsol": 2.19, "HSE06": 2.65, "DD-PBE0": 3.06}, "r²SCAN": {"lowest_site": {"film's_bonds_changed": {"broken": {"Si–O": 2}}, "neighbours_Å": "O 1.70, O 1.71, Si 2.45", "guest's_Bader_charge_e": 2.33, "cell's_moment_μB": 1.0, "guest's_Hirshfeld_moment_μB": 0.14, "highest_filled_level": {"over_the_film's_valence_edge_eV": 3.31, "share_on_the_guest": 0.17}, "lowest_empty_level": {"over_the_film's_valence_edge_eV": 5.39, "share_on_the_guest": 0.18}, "film's_strain_energy_eV": 9.35, "atoms_within_3.6_Å_of_the_guest_xyz": "O 1.14 0.33 1.22; O -0.01 0.74 -1.54; Si -1.85 -1.28 0.98; Si -0.68 0.35 -2.95; Si 1.16 0.26 2.83; O -2.10 1.46 1.86; O -3.25 -0.45 0.56; O -0.57 -1.25 -3.12; O 3.13 -0.17 -1.44; O 0.24 -3.35 -0.82; O -0.34 0.32 3.46; O -2.00 -2.83 0.49"}, "highest_top": {"distance_from_the_lowest_site_Å": 3.9, "film's_bonds_changed_since_then": {"made": {"Si–O": 2}}, "neighbours_Å": "O 2.01", "guest's_Bader_charge_e": 0.63, "cell's_moment_μB": 1.0, "guest's_Hirshfeld_moment_μB": 0.36, "film's_strain_energy_eV": 0.99, "atoms_within_3.6_Å_of_the_guest_xyz": "O 0.65 0.40 -1.86; O -2.22 -2.11 -0.04; Si 0.98 -0.86 -2.88; Si 0.81 2.22 -2.29; O 0.81 -2.06 2.52; O 0.85 -2.37 -2.25; O 1.20 2.81 1.49; O -0.77 2.62 -2.02; O 1.77 2.76 -1.07"}, "hops": [{"top_eV": 1.45, "neighbours_at_the_top_Å": "O 1.73, O 1.73, O 1.75, O 2.44, Si 2.66", "next_site_eV": 1.05, "neighbours_there_Å": "O 1.72, O 1.73, O 1.82, O 1.85", "guest_moves_Å": 1.2, "film's_largest_move_Å": 2.9, "lesser_sites_passed": 3}, {"top_eV": 1.59, "neighbours_at_the_top_Å": "O 1.72, O 1.75, O 1.75, O 1.99", "next_site_eV": 0.04, "neighbours_there_Å": "O 1.70, O 1.72, O 1.84, O 1.86", "guest_moves_Å": 0.3, "film's_largest_move_Å": 3.4}, {"top_eV": 0.98, "neighbours_at_the_top_Å": "O 1.70, O 1.71, O 1.83", "next_site_eV": 0.2, "neighbours_there_Å": "O 1.70, O 1.70, Si 2.45", "guest_moves_Å": 1.0, "film's_largest_move_Å": 1.7, "lesser_sites_passed": 1}, {"top_eV": 2.65, "neighbours_at_the_top_Å": "O 2.01", "next_site_eV": 0.69, "neighbours_there_Å": "O 1.71, Si 2.46", "guest_moves_Å": 3.8, "film's_largest_move_Å": 1.7, "lesser_sites_passed": 3}, {"top_eV": 1.81, "neighbours_at_the_top_Å": "Si 2.77", "next_site_eV": 0.59, "neighbours_there_Å": "O 1.71, Si 2.46", "guest_moves_Å": 2.4, "film's_largest_move_Å": 0.9}, {"top_eV": 2.45, "neighbours_at_the_top_Å": "O 1.99, O 2.02", "next_site_eV": 2.36, "neighbours_there_Å": "O 1.89, O 2.02", "guest_moves_Å": 4.4, "film's_largest_move_Å": 1.6, "lesser_sites_passed": 2}], "film's_bonds_changed_at_the_end": {"made": {"Si–O": 2}}, "lasting_change_in_the_film_eV": 0.0}}}, "doubts": ["Some of these results are doubtful; see the notes after them."], "notes_on_the_results": {"doubts": ["At the highest top in cell 2, in r²SCAN, r²SCAN+rVV10, PBEsol and HSE06, an electron lies in the film, away from the guest.", "At the highest top in cell 2, in DD-PBE0, much of the spin lies in the film, away from the guest."]}, "run_times": ["further relaxations at one charge, in r²SCAN at the searches' cutoff, in our DFT code, 4 runs (109 atoms): 94 to 115 s each on one H200.", "a stretch of the search for hops, in r²SCAN at the searches' cutoff, in our DFT code, 11 runs (109 atoms): 738 to 3,277 s each on one H200.", "searches for saddles and their ends with a learned potential, and not DFT, 8 runs (109 atoms): 268 to 827 s each on one shared H100.", "saddles from proposed paths, in r²SCAN at the searches' cutoff, in our DFT code, 4 runs (109 atoms): 207 to 465 s each on one H200.", "a stretch of the search for hops, in r²SCAN at the searches' cutoff, in our DFT code, 2 runs (109 atoms): 2,593 to 2,610 s each on one H100.", "single points in r²SCAN, with the search for lower states, in our DFT code, 12 runs (108 to 109 atoms): 333 to 721 s each on 8 vCPUs (AMD EPYC, AMD EPYC 9755, Intel Xeon).", "single points in r²SCAN, then r²SCAN+rVV10, then PBEsol, with the search for lower states, in our DFT code, 10 runs (109 atoms): 138 to 343 s each on 8 vCPUs (AMD EPYC, AMD EPYC 9755).", "single points in HSE06, then DD-PBE0, with the search for lower states, in our DFT code, 8 runs (109 atoms): 20 to 38 s each on one H200.", "single points in HSE06, then DD-PBE0, with the search for lower states, in our DFT code, 2 runs (109 atoms): 28 s each on one H100.", "relaxations of the film with the guest taken out, in r²SCAN at the searches' cutoff, in our DFT code, 4 runs (108 atoms): 243 to 448 s each on 4 vCPUs (AMD EPYC, AMD EPYC 9755).", "bands that could complete a lower chain, in r²SCAN at the searches' cutoff, in our DFT code (109 atoms): 127 s on one H100."]}